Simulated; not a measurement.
{"material": "P6/mmm NbAu₂(10-10) on Pnma GeSe(100)", "family": "metals on semiconductors and insulators", "design": {"substrate": "GeSe", "film": "NbAu2", "fit": 1}, "method": "One abrupt interface between two stoichiometric slabs in vacuum, at 0 K, with the film strained to the substrate. Indices are on the axes of each space group's standard setting. Each crystal was relaxed beforehand in r²SCAN+rVV10 in VASP. The learned potential PET-MAD ranked its faces and endings, and with D3 chose the arrangement, and but for magnetic metals and some other magnets set the film's thinning and inner displacements and each slab's far face, which DFT holds as they are. r²SCAN+rVV10 in our DFT code (PAW, 480 eV, dipole correction) relaxed up to 6 Å on each side of the interface, and the same atoms of each slab alone, for up to three pairs of endings. The values are those of the pair with the highest work of separation less the cost of its two cuts, which is the potential's less what the bare slabs gain in DFT. Band edges are those of the unstrained bulk crystals in HSE06, plus any spin–orbit shift from r²SCAN in VASP, lined up by the atoms' potentials in each slab's middle, and followed to the interface along any field there.", "check_against_measurements": {"summary": "The barriers were compared with published measurements on 249 pairs, whatever face was measured and with a pair's two barriers related by its measured gap, and were 0.45 eV off for electrons and 0.53 for holes (root mean square), with the largest misses on wide gaps. Their differences between two substrates under one metal beat predicting none, though for electrons only narrowly without the gaps of over 5 eV, but those between two metals on one substrate didn't: they were 0.44 eV off against 0.38, though 70% of those measured at 0.2 eV or more had the right sign. The works were compared with those of 62 pairs, mostly from liquid drops on ceramics or glass and then raised by 28% (the median by which the solid metals' calculated surface energies exceed their liquids' measured surface tensions), and were 0.76 J/m² too high on average, most of all on nitrides, SiC and diamond, and their differences were worse than predicting none (1.04 against 0.54 J/m²). The dipole is unchecked. Where two metals' barriers were calculated to differ by 0.65 eV or more, the measured difference was typically a third of that, so a ranking of metals is the calculation's, and may not hold in real contacts. The 25 electron barriers that were calculated at 0.6 eV or less, with 1.5 eV or more for holes, were 0.5 eV too low on average. About a fifth of the library was added after this comparison: most of its magnets, ordered alloys and semimetals, every crystal of over 24 atoms, and those with Pr, Nd or a noble gas. Eleven electron barriers with those metals, seven of them Cr's, were then 0.77 eV off, or 0.43 without Cr on BN, which was 2.2 eV too low. Three more were stopped unfinished.", "properties": {"electron barrier": {"bar": "missed, with an error in a change of substrate of 0.63 eV, against a bar of 0.40 and 1.31 for predicting no change", "least_change_taken_as_resolved": "0.65 eV"}, "hole barrier": {"bar": "missed, with an error in a change of substrate of 0.80 eV, against a bar of 0.40 and 1.71 for predicting no change", "least_change_taken_as_resolved": "0.8 eV"}}, "failed": {"a barrier's change between two metals on one substrate": "an error of 0.44 eV, against a bar of 0.40 and 0.38 for predicting no change", "work of separation": "an error in a change of 1.04 J/m², against a bar of 0.45 and 0.54 for predicting no change"}}, "known_limit": "Against measurements of liquid metals on crystals with a gap, this method's works of separation did worse than predicting no change. They are those of ideal, clean faces, and can be many times the measured ones, above all on diamond, SiC and nitrides.", "warnings": ["Nothing tests how far the two crystals would react in time, or whether this interface could be grown. Other faces, endings or oxygen contents can give very different values."], "caution": "Some of these results are doubtful; see the notes after them.", "substrate": {"formula": "GeSe", "space_group": "Pnma", "lattice_lengths_A": [10.904, 3.785, 4.571], "face": "(100)", "cells_in_the_ending": 1, "outer_planes_before_relaxing": "GeSe, GeSe at 2.6 Å", "on_the_relaxed_bare_face": "each element's outermost atom lies at a depth of 0.0 Å for Ge and 0.2 Å for Se", "hse06_gap_eV": 1.33, "r2scan_rvv10_gap_without_spin_orbit_coupling_eV": 1.04, "spin_orbit_coupling_included": true, "bare_ionisation_energy_eV": 4.96, "bare_electron_affinity_eV": 3.63}, "film": {"formula": "NbAu2", "space_group": "P6/mmm", "lattice_lengths_A": [4.65, 4.65, 2.733], "face": "(10-10)", "cells_in_the_ending": 1, "outer_planes_before_relaxing": "Nb, Au at 1.3 Å, Au at 2.7 Å", "on_the_relaxed_bare_face": "each element's outermost atom lies at a depth of 0.0 Å for Nb and 0.8 Å for Au", "note": "The lattice lengths are the unstrained crystal's, and the bare levels the strained film's.", "bare_work_function_eV": 3.97}, "fit": "4 cells of NbAu₂(10-10) on 3 of GeSe(100), with [1-210] along [001], in 51.9 Å² and 96 atoms; the film is strained by +3.9% and −1.7% in the plane and +0.0% along its normal", "values": {"electron_barrier_eV": 0.39, "hole_barrier_eV": 0.94, "work_of_separation_J_per_m2": 2.63, "shortest_distance_across_A": 2.56, "interface_dipole_eV": -0.06}, "standard_errors": {}, "definitions": {"electron_barrier_eV": "The substrate's conduction edge less the Fermi level.", "hole_barrier_eV": "The Fermi level less the substrate's valence edge.", "work_of_separation_J_per_m2": "The energy to part the interface into two relaxed slabs, with the film still strained.", "shortest_distance_across_A": "The shortest distance between an atom of the substrate and one of the film.", "interface_dipole_eV": "How far joining raises the film's levels against the substrate's, from where a common vacuum level puts them."}, "search": ["the learned potential PET-MAD, with D3's dispersion, relaxed 30 placings of 3 pairs of endings, and has a work of separation of 2.77 J/m² for this one", "GeSe ends, before relaxing and in one cell of its face, in GeSe, GeSe at 2.6 Å", "NbAu₂ ends, before relaxing and in one cell of its face, in Nb, Au at 1.3 Å, Au at 2.7 Å"], "other_endings": ["in the same DFT with NbAu₂ ending in Au, Nb at 1.3 Å, Au at 2.7 Å, which ranks 1.16 J/m² behind: electron barrier 0.70 eV, hole barrier 0.63 eV, dipole +0.96 eV and work of separation 1.28 J/m², with a bare work function of 5.29 eV for NbAu₂ and Nb–Ge nearest across (its joined cell's furthest atom, of Ge, moved 1.27 Å; less sure, for a rearranged joined cell)", "in the same DFT with NbAu₂ ending in Au, Au at 1.3 Å, Nb at 2.7 Å, which ranks 1.48 J/m² behind: electron barrier 0.41 eV, hole barrier 0.92 eV, dipole +0.14 eV and work of separation 1.05 J/m², with a bare work function of 4.17 eV for NbAu₂ and Au–Ge nearest across (its joined cell's furthest atom, of Au, moved 1.44 Å; less sure, for a rearranged joined cell and a rearranged bare slab)"], "bonding": "shortest distance across 2.56 Å (Nb–Se, the film's atom first); contacts within 1.17 times their covalent radii and 0.7 Å of both atoms' shortest: Nb–Se 9.6 per nm² at 2.56–2.84 Å, Nb–Ge 11.6 per nm² at 2.60–3.08 Å, Au–Ge 3.9 per nm² at 2.79 Å", "structure": {"cell_A": [[0.0, 4.571, 0.0], [-11.356, 0.0, 0.0], [0.0, 0.0, 50.4]], "symbols": "Ge Se Se Ge Ge Se Se Ge Ge Se Se Ge Ge Se Se Ge Ge Se Se Ge Ge Se Se Ge Ge Se Se Ge Ge Se Se Ge Ge Se Se Ge Ge Se Se Ge Ge Se Se Ge Ge Se Se Ge Ge Se Se Ge Ge Se Se Ge Ge Se Se Ge Au Au Nb Au Au Nb Au Au Nb Au Au Nb Au Au Nb Au Au Nb Au Au Nb Au Au Nb Au Au Nb Au Au Nb Au Au Nb Au Au Nb", "substrate_atoms": 60, "positions_from_the_learned_potential_A": [[-4.74, 2.82, 6.67], [-6.63, 4.54, 6.89], [-4.73, 2.26, 9.15], [-6.63, 0.55, 9.36], [-4.73, 4.04, 12.19], [-6.62, 2.34, 12.46], [-4.73, 0.05, 14.69], [-6.62, 1.75, 14.95], [-4.73, 2.82, 17.64], [-6.62, 4.52, 17.91], [-4.73, 2.23, 20.14], [-6.62, 0.53, 20.41], [-4.73, 4.04, 23.09], [-6.62, 2.34, 23.36], [-4.73, 0.05, 25.59], [-6.62, 1.75, 25.86], [-4.73, 3.13, 28.14], [-6.62, 0.05, 28.91], [-4.73, 2.08, 30.94], [-6.28, 0.33, 31.66], [-0.95, 2.82, 6.67], [-2.84, 4.54, 6.89], [-0.95, 2.26, 9.15], [-2.84, 0.55, 9.36], [-0.95, 4.04, 12.19], [-2.84, 2.34, 12.46], [-0.95, 0.05, 14.69], [-2.84, 1.75, 14.95], [-0.95, 2.82, 17.64], [-2.84, 4.52, 17.91], [-0.95, 2.23, 20.14], [-2.84, 0.53, 20.41], [-0.95, 4.04, 23.09], [-2.84, 2.34, 23.36], [-0.95, 0.05, 25.59], [-2.84, 1.75, 25.86], [-0.94, 3.09, 28.52], [-2.85, 0.05, 28.91], [-0.81, 2.44, 31.12], [-3.2, 0.32, 31.67], [-8.52, 2.82, 6.67], [-10.41, 4.54, 6.89], [-8.52, 2.26, 9.15], [-10.41, 0.55, 9.36], [-8.52, 4.04, 12.19], [-10.41, 2.34, 12.46], [-8.52, 0.05, 14.69], [-10.41, 1.75, 14.95], [-8.52, 2.82, 17.64], [-10.41, 4.52, 17.91], [-8.52, 2.23, 20.14], [-10.41, 0.53, 20.41], [-8.52, 4.04, 23.09], [-10.41, 2.34, 23.36], [-8.52, 0.05, 25.59], [-10.41, 1.75, 25.86], [-8.53, 3.09, 28.52], [-10.41, 0.23, 28.82], [-8.65, 2.43, 31.12], [-10.41, 0.65, 31.34], [-6.14, 3.3, 43.73], [-6.15, 1.01, 42.34], [-4.73, 3.3, 41.07], [-6.16, 1.01, 39.69], [-6.16, 3.3, 38.38], [-4.73, 1.02, 37.03], [-6.15, 3.33, 35.74], [-6.17, 1.05, 34.28], [-4.73, 3.29, 33.21], [-8.98, 3.3, 43.73], [-8.99, 1.01, 42.34], [-7.57, 3.3, 41.07], [-9.0, 1.01, 39.69], [-9.0, 3.3, 38.38], [-7.58, 1.01, 37.03], [-9.0, 3.28, 35.71], [-9.0, 0.99, 34.23], [-7.57, 3.33, 33.26], [-0.46, 3.3, 43.73], [-0.47, 1.01, 42.34], [-10.41, 3.3, 41.07], [-0.48, 1.01, 39.69], [-0.48, 3.3, 38.38], [-10.41, 1.01, 37.05], [-0.46, 3.28, 35.71], [-0.45, 0.99, 34.22], [-10.41, 3.29, 33.08], [-3.3, 3.3, 43.73], [-3.31, 1.01, 42.34], [-1.89, 3.3, 41.07], [-3.32, 1.01, 39.69], [-3.32, 3.3, 38.38], [-1.89, 1.01, 37.04], [-3.31, 3.32, 35.74], [-3.29, 1.05, 34.28], [-1.89, 3.33, 33.26]], "relaxed_positions_A": [[-4.74, 2.82, 6.67], [-6.63, 4.54, 6.89], [-4.73, 2.26, 9.15], [-6.63, 0.55, 9.36], [-4.73, 4.04, 12.19], [-6.62, 2.34, 12.46], [-4.73, 0.05, 14.69], [-6.62, 1.75, 14.95], [-4.73, 2.82, 17.64], [-6.62, 4.52, 17.91], [-4.73, 2.23, 20.14], [-6.62, 0.53, 20.41], [-4.73, 4.04, 23.09], [-6.62, 2.34, 23.36], [-4.73, 0.05, 25.59], [-6.62, 1.75, 25.86], [-4.73, 3.08, 28.14], [-6.6, 0.03, 28.87], [-4.73, 2.13, 30.92], [-6.18, 0.26, 31.61], [-0.95, 2.82, 6.67], [-2.84, 4.54, 6.89], [-0.95, 2.26, 9.15], [-2.84, 0.55, 9.36], [-0.95, 4.04, 12.19], [-2.84, 2.34, 12.46], [-0.95, 0.05, 14.69], [-2.84, 1.75, 14.95], [-0.95, 2.82, 17.64], [-2.84, 4.52, 17.91], [-0.95, 2.23, 20.14], [-2.84, 0.53, 20.41], [-0.95, 4.04, 23.09], [-2.84, 2.34, 23.36], [-0.95, 0.05, 25.59], [-2.84, 1.75, 25.86], [-0.9, 3.08, 28.53], [-2.86, 0.03, 28.87], [-0.85, 2.43, 31.12], [-3.28, 0.26, 31.61], [-8.52, 2.82, 6.67], [-10.41, 4.54, 6.89], [-8.52, 2.26, 9.15], [-10.41, 0.55, 9.36], [-8.52, 4.04, 12.19], [-10.41, 2.34, 12.46], [-8.52, 0.05, 14.69], [-10.41, 1.75, 14.95], [-8.52, 2.82, 17.64], [-10.41, 4.52, 17.91], [-8.52, 2.23, 20.14], [-10.41, 0.53, 20.41], [-8.52, 4.04, 23.09], [-10.41, 2.34, 23.36], [-8.52, 0.05, 25.59], [-10.41, 1.75, 25.86], [-8.56, 3.08, 28.53], [-10.41, 0.22, 28.79], [-8.61, 2.43, 31.12], [-10.41, 0.73, 31.45], [-6.14, 3.3, 43.76], [-6.14, 1.01, 42.38], [-4.72, 3.3, 41.1], [-6.15, 1.01, 39.72], [-6.15, 3.29, 38.41], [-4.73, 1.0, 37.02], [-6.16, 3.3, 35.77], [-6.17, 1.03, 34.29], [-4.73, 3.27, 33.24], [-8.97, 3.3, 43.76], [-8.98, 1.01, 42.38], [-7.56, 3.3, 41.1], [-8.99, 1.01, 39.72], [-8.99, 3.29, 38.41], [-7.58, 1.01, 37.03], [-9.0, 3.3, 35.75], [-9.0, 1.02, 34.26], [-7.56, 3.35, 33.26], [-0.46, 3.3, 43.76], [-0.46, 1.01, 42.38], [-10.4, 3.3, 41.1], [-0.47, 1.01, 39.72], [-0.47, 3.29, 38.41], [-10.41, 1.02, 37.04], [-0.46, 3.3, 35.75], [-0.46, 1.02, 34.26], [-10.41, 3.32, 33.12], [-3.3, 3.3, 43.76], [-3.3, 1.01, 42.38], [-1.88, 3.3, 41.1], [-3.31, 1.01, 39.72], [-3.31, 3.29, 38.41], [-1.88, 1.01, 37.03], [-3.31, 3.3, 35.77], [-3.29, 1.03, 34.29], [-1.91, 3.35, 33.26]], "largest_force_eV_per_A": 0.027}, "notes_on_the_results": {"warnings": ["The calculated cell of GeSe differs in shape from its measured one by over 5%, so the fit and the strains may not be the real crystal's."]}, "run_times": ["structure search with the learned potential PET-MAD and D3 (96 atoms): 178 s on 16 vCPUs (AMD EPYC).", "r²SCAN+rVV10 potentials and edges of a bulk crystal in our DFT code (8 atoms): 7 s on 16 vCPUs (AMD EPYC).", "HSE06 band edges of a bulk crystal in our DFT code (8 atoms): 10 s on 16 vCPUs (AMD EPYC).", "r²SCAN+rVV10 relaxation of a slab in our DFT code, 7 runs (36 to 96 atoms): 40 to 385 s each on 16 vCPUs (AMD EPYC, Intel Xeon).", "r²SCAN+rVV10 single point of a slab in our DFT code, 7 runs (36 to 96 atoms): 34 to 470 s each on 16 vCPUs (AMD EPYC)."]}